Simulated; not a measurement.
{"formula": "URhIn5", "space_group": "P4/mmm", "property": "magnetic ground state among collinear orders", "method": {"name": "r²SCAN", "program": "dft", "known_error": "On compounds of Ce, Yb and the actinides in our tests, it told rightly whether a magnet has a net moment or is an antiferromagnet in 29 of 41, and gave moments to 30 of 43 that have no magnetic order."}, "notes": ["The moments are spins alone, and a site's is that within a sphere whose radius is about 0.4 of its atom's shortest bond.", "The values with spin–orbit coupling rest on a further run, with no atom moved and the spins started along c. All the others leave it out.", "A partly filled 5f shell has several states in r²SCAN, and a calculation can end in one that is up to 0.1 eV per atom above the lowest, with another gap and another ranking of the magnetic orders. In our tests, r²SCAN's volumes for metals with moments on uranium ran from 4% too small to 7% too large.", "The moments on uranium are the spins alone, without the orbital moment, which opposes the spin and is usually as large or larger. The real moments on uranium, and their order, may be quite different, and in many such metals they vanish.", "DFT can miss strong correlation in the 5f bands of uranium, so the real states at the Fermi level may be quite different.", "r²SCAN can give a metal moments that are too large, or that the real one lacks, and can choose the wrong order."], "caution": "Some of these results are doubtful; see the notes after them.", "structure": {"cell": {"a": 4.638, "c": 7.521}, "sites": [["U", "1a", 0, 0, 0], ["Rh", "1b", 0, 0, 0.5], ["In", "1c", 0.5, 0.5, 0], ["In", "4i", 0, 0.5, 0.3035]], "relaxed_in": "r²SCAN", "starting_structure": "a calculated one from the Open Quantum Materials Database"}, "values": {"magnetic_order": "antiferromagnetic", "kind_of_order_is_decided_in_this_method": false, "net_moment_μB_per_formula_unit": 0.0, "site_moments_μB": {"U": [2.6, -2.6]}, "with_spin_orbit": {"sizes_of_spin_moments_μB": {"U": 2.45}}, "without_it_on_the_same_k_points": {"sizes_of_spin_moments_μB": {"U": 2.6}}, "list_of_orders_from_another_structure_or_filling": [{"order": "the ground state's order (spins opposed in all of the U–U pairs at 4.67 Å and all at 7.43 Å)", "energy_meV_per_magnetic_atom": -288}, {"order": "spins opposed in all of the U–U pairs at 4.67 Å and none at 7.43 Å", "energy_meV_per_magnetic_atom": -280}, {"order": "spins opposed in half of the U–U pairs at 4.67 Å and none at 7.43 Å", "energy_meV_per_magnetic_atom": -261}, {"order": "spins opposed in none of the U–U pairs at 4.67 Å and all at 7.43 Å", "energy_meV_per_magnetic_atom": -241}, {"order": "parallel spins", "energy_meV_per_magnetic_atom": 0}]}, "ground_state": {"method": "r²SCAN", "program": "dft", "energy_above_hull_meV_per_atom": 0}, "notes_on_the_results": {"notes": ["By their coarse meshes of k-points, the list's energies can be several meV off.", "The runs in the list of orders had another structure, spin state or filling of the orbitals than the ground state, so their energies don't measure the coupling of its spins.", "Spins are opposed in all of the U–U pairs at 4.64 Å and in none at 6.56 Å. The spins form alternating (111) layers, 3.0 Å apart.", "This is the lowest state found from seven collinear starts. The list's distances and energies, per U, are from rougher runs with fewer k-points, on the structure relaxed from parallel spins. With the two compared states relaxed and with the full k-points, this state lies 297 meV per U below parallel spins. The list leaves out further states, from −164 up.", "Its orders lie further apart than couplings of spins could put them, mostly by their fillings of the 5f orbitals, so the order is in doubt."]}}